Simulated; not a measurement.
{"material": "amorphous La₆₆Ti₂₁Zr₁₃ oxide", "family": "amorphous high-κ oxides", "design": {"base": "La", "second": "Ti", "second_percent": 21, "third": "Zr", "third_percent": 13, "fourth": null, "fourth_percent": 0, "nitrogen": 0}, "nominal_atomic_percent": {"La": 24.72, "O": 62.55, "Ti": 7.87, "Zr": 4.87}, "method": "One cell of this glass, which learned potentials quenched from the melt and DFT then relaxed. One cell's values scatter about the glass's. Springs kept the hot anions from pairing. So fast a quench leaves more disorder than a real glass has, and the composition may really crystallise or unmix. VASP then calculated the cells in r²SCAN+rVV10 at one k-point, without spin. A cell counts as relaxed if no force is over 0.15 eV/Å. A learned potential proposes how the ions follow a strain or a field, and directions in which it slides are pinned. That can leave one cell's modulus a fifth too high. The moduli are Voigt's averages, an upper bound. Neighbours are counted within 1.32 times the cation's usual distance to its three nearest anions, and their means are over the cations. The mean bond length averages each kind of bond's median. The formation energy is from the elements' crystals and molecules, whose runs had their own cutoff and k-meshes, with no correction. The electrons' responses are plain r²SCAN's. The spectrum is of independent electrons on a finer mesh, with the empty bands raised by HSE06's shift. Tauc's line is fitted where α is 30,000 to 200,000 per cm, and no gap is given where it ends well below the cells' lowest transitions. The index is at 633 nm, from ε∞ in a finite field, with that spectrum's dispersion.", "check_against_measurements": {"summary": "Against measurements on dense films and bulk glasses of oxides and oxynitrides, this method's mean error, and its root-mean-square error in a change, were: density 1% low and 5% (45 cases); Young's modulus 18% low and 21% (29 cases); index 1% high and 3% (34 cases); dielectric constant κ 3% low and 37% (76 cases); Tauc gap 13% low and 23% (31 cases, and 1 with no value). Over amorphous materials of all sorts, they were 1% high and 2% for 50 bond lengths, and 1% high and 13% for 53 coordination numbers. No formation energy or thermal conductivity was compared.", "properties": {"density": {"bar": "met", "least_change_taken_as_resolved": "12%"}, "Young's modulus": {"bar": "missed, with an error in a change of 21% (23% among films), against a bar of 11% and 64% for predicting no change", "least_change_taken_as_resolved": "26%"}, "refractive index": {"bar": "missed, with an error in a change of 4.1% among films, against a bar of 3.5% and 19% for predicting no change", "least_change_taken_as_resolved": "7%"}, "dielectric constant κ": {"bar": "missed, with an error in a change of 37% (45% among films), against a bar of 15% and 90% for predicting no change", "least_change_taken_as_resolved": "57%"}, "Tauc gap": {"bar": "missed, with an error in a change of 23%, against a bar of 9% and 39% for predicting no change", "least_change_taken_as_resolved": "26%"}, "mean bond length": {"bar": "missed, with an error in a change of 2.7% among films, against a bar of 2% and 22% for predicting no change", "least_change_taken_as_resolved": "4%"}, "mean coordination number": {"bar": "missed, with an error in a change of 13% (15% among films), against a bar of 10% and 69% for predicting no change", "least_change_taken_as_resolved": "17%"}}}, "known_limit": "In the comparison with measurements, five of nine films with much La or Zr had a calculated κ of 1.6 to 1.8 times the measured one, though two of LaLuO₃ had a third too little. So a rise in κ that comes from adding either may not be real.", "atoms_in_the_cell": {"La": 26, "O": 65, "Ti": 8, "Zr": 5}, "density_g_per_cm3": 5.724, "youngs_modulus_gpa": 90.633, "mean_coordination": 6.462, "mean_bond_length_angstrom": 2.335, "formation_energy_ev_per_atom": -3.68, "static_dielectric_constant": 22.751, "refractive_index": 2.103, "tauc_gap_ev": 4.788, "bulk_modulus_gpa": 88.83, "shear_modulus_gpa": 34.074, "electronic_dielectric_constant": 4.27, "hse06_gap_between_levels_at_gamma_ev": 4.847, "failures": [], "structure_from_the_learned_potential": {"cubic_cell_side_angstrom": 11.75, "positions_angstrom": {"La": [[4.976, 5.489, 9.916], [2.49, 10.963, 5.151], [8.591, 5.879, 9.274], [1.321, 2.871, 2.568], [3.556, 10.572, 9.813], [2.516, 2.378, 8.009], [10.475, 5.17, 5.295], [3.94, 5.448, 2.066], [4.385, 2.291, 4.479], [10.307, 2.683, 8.47], [6.57, 11.16, 4.018], [8.049, 10.858, 9.081], [10.4, 8.774, 11.417], [0.289, 6.851, 8.338], [0.014, 10.548, 7.632], [8.612, 8.487, 6.339], [8.799, 2.499, 3.209], [6.612, 5.094, 4.74], [6.332, 8.297, 0.401], [3.458, 11.316, 1.721], [0.244, 4.629, 11.183], [6.658, 2.448, 9.687], [0.764, 8.09, 3.588], [8.598, 5.431, 1.035], [11.206, 11.389, 2.385], [7.526, 11.623, 0.788]], "O": [[9.524, 10.352, 7.45], [1.659, 8.865, 6.271], [8.238, 9.74, 11.196], [5.624, 9.18, 9.959], [10.106, 6.341, 11.224], [2.866, 4.156, 3.733], [10.023, 7.924, 4.412], [8.873, 3.618, 10.347], [4.265, 0.046, 3.908], [1.16, 0.958, 1.328], [9.469, 1.149, 1.392], [6.123, 0.705, 6.06], [3.737, 6.551, 5.0], [1.378, 11.274, 9.423], [7.029, 6.268, 11.127], [7.069, 3.01, 5.357], [7.382, 8.914, 4.129], [2.231, 4.089, 0.71], [0.22, 1.314, 7.565], [1.45, 6.785, 10.565], [5.75, 6.883, 2.946], [0.699, 5.974, 4.536], [8.42, 7.749, 1.614], [0.066, 11.416, 5.33], [5.692, 10.273, 1.642], [4.436, 9.154, 4.927], [10.396, 3.734, 1.006], [4.207, 9.644, 7.609], [1.964, 7.122, 1.74], [0.689, 3.721, 6.091], [6.732, 4.627, 8.767], [1.698, 10.268, 3.065], [3.044, 0.558, 11.278], [10.878, 8.926, 2.117], [11.181, 8.755, 9.175], [8.513, 0.615, 4.821], [8.699, 4.907, 3.684], [4.69, 7.147, 8.114], [3.618, 3.61, 6.357], [10.964, 1.921, 10.694], [5.697, 0.163, 8.92], [4.182, 6.949, 0.036], [9.763, 2.706, 6.068], [5.627, 1.549, 0.002], [3.536, 0.435, 7.141], [11.087, 2.018, 3.592], [5.609, 3.929, 3.026], [6.653, 9.999, 7.169], [7.598, 7.94, 8.476], [2.231, 6.27, 7.189], [11.252, 4.75, 8.981], [7.665, 3.181, 1.04], [2.777, 9.429, 11.706], [9.84, 6.48, 7.073], [4.972, 4.084, 0.333], [6.614, 1.353, 2.659], [6.442, 7.195, 5.827], [1.927, 1.604, 4.682], [11.345, 10.933, 0.022], [8.819, 10.521, 2.635], [3.815, 2.087, 1.88], [8.317, 1.015, 10.696], [8.187, 1.461, 7.993], [4.234, 3.152, 9.631], [1.675, 2.569, 10.298]], "Ti": [[8.006, 1.684, 6.157], [9.464, 2.368, 11.68], [5.749, 8.021, 4.374], [5.248, 11.4, 7.267], [2.485, 7.64, 0.086], [5.865, 8.556, 8.285], [9.137, 8.737, 2.941], [5.882, 2.708, 1.463]], "Zr": [[3.424, 7.839, 6.533], [3.452, 2.617, 11.501], [0.829, 0.621, 11.042], [0.022, 1.688, 5.493], [2.313, 4.971, 5.533]]}}, "structure_relaxed_by_dft": {"cubic_cell_side_angstrom": 11.678, "positions_angstrom": {"La": [[4.986, 5.459, 9.785], [2.482, 10.928, 5.159], [8.601, 5.859, 9.21], [1.256, 2.912, 2.568], [3.564, 10.568, 9.714], [2.468, 2.465, 7.923], [10.362, 5.115, 5.253], [3.915, 5.383, 2.0], [4.449, 2.321, 4.48], [10.281, 2.687, 8.439], [6.59, 11.049, 4.09], [7.967, 10.8, 9.069], [10.372, 8.685, 11.381], [0.338, 6.825, 8.254], [0.022, 10.463, 7.594], [8.644, 8.494, 6.362], [8.727, 2.483, 3.207], [6.636, 5.187, 4.614], [6.292, 8.222, 0.405], [3.513, 11.234, 1.749], [0.244, 4.643, 11.132], [6.654, 2.454, 9.723], [0.943, 7.895, 3.603], [8.547, 5.344, 1.009], [11.204, 11.259, 2.477], [7.541, 11.511, 0.859]], "O": [[9.45, 10.362, 7.411], [1.614, 8.807, 6.336], [8.205, 9.648, 11.157], [5.678, 9.233, 9.841], [10.094, 6.293, 11.201], [2.933, 4.084, 3.681], [10.012, 7.806, 4.472], [8.885, 3.61, 10.325], [4.273, 0.088, 3.937], [1.174, 0.971, 1.362], [9.466, 1.092, 1.431], [6.088, 0.82, 6.038], [3.084, 6.746, 4.652], [1.354, 11.124, 9.405], [7.005, 6.241, 11.041], [7.044, 3.113, 5.318], [7.317, 8.696, 4.251], [2.233, 4.078, 0.691], [0.212, 1.261, 7.539], [1.439, 6.832, 10.45], [5.629, 6.876, 2.818], [0.578, 5.62, 4.191], [8.371, 7.652, 1.648], [0.034, 11.337, 5.26], [5.727, 10.13, 1.79], [4.268, 9.194, 4.721], [10.405, 3.671, 1.039], [4.187, 9.633, 7.447], [1.987, 7.064, 1.648], [0.672, 3.717, 6.177], [6.765, 4.587, 8.683], [1.732, 10.184, 3.069], [3.033, 0.559, 11.214], [10.867, 8.786, 2.162], [10.977, 8.66, 9.076], [8.466, 0.652, 4.853], [8.67, 4.909, 3.568], [4.499, 7.201, 8.202], [3.62, 3.684, 6.284], [10.898, 1.827, 10.614], [5.681, 0.216, 8.868], [4.183, 6.864, 11.642], [9.693, 2.74, 6.045], [5.636, 1.407, 0.037], [3.499, 0.49, 7.149], [11.01, 2.048, 3.605], [5.678, 3.947, 2.972], [6.614, 9.983, 7.056], [7.462, 7.792, 8.292], [2.251, 6.182, 7.087], [11.221, 4.753, 8.934], [7.653, 3.067, 0.99], [2.932, 9.396, 11.65], [9.761, 6.435, 7.043], [5.011, 4.001, 0.266], [6.584, 1.318, 2.701], [5.64, 7.126, 5.761], [1.898, 1.636, 4.723], [11.322, 10.807, 0.096], [8.8, 10.378, 2.77], [3.865, 2.096, 1.853], [8.3, 0.966, 10.668], [8.141, 1.516, 7.982], [4.202, 3.129, 9.541], [1.649, 2.563, 10.223]], "Ti": [[7.928, 1.755, 6.158], [9.444, 2.307, 11.648], [5.557, 8.058, 4.214], [5.222, 11.405, 7.216], [2.528, 7.625, 0.027], [5.78, 8.538, 8.187], [9.165, 8.593, 2.976], [5.834, 2.621, 1.449]], "Zr": [[3.415, 7.763, 6.415], [3.413, 2.609, 11.404], [0.832, 0.582, 11.017], [0.001, 1.668, 5.486], [2.223, 4.921, 5.409]]}}, "run_times": ["melt and quench on the learned potential PET-MAD-S 1.6 (with VASP's single points, to correct its pressure), 6 runs (99 to 104 atoms): 6,145 to 9,306 s each on 4 vCPUs (AMD EPYC, Intel Xeon).", "r²SCAN+rVV10 relaxation in VASP, 6 runs (99 to 104 atoms): 359 to 1,477 s each on 16 vCPUs (AMD EPYC, Intel Xeon).", "r²SCAN response to a field in VASP, 4 runs (99 to 104 atoms): 2,398 to 4,145 s each on 16 vCPUs (AMD EPYC, Intel Xeon).", "r²SCAN+rVV10 force constants in VASP, 4 runs (99 to 104 atoms): 1,089 to 3,893 s each on 16 vCPUs (AMD EPYC, Intel Xeon).", "r²SCAN+rVV10 elastic constants in VASP, 6 runs (99 to 104 atoms): 1,371 to 5,743 s each on 16 vCPUs (AMD EPYC, Intel Xeon).", "HSE06 levels in VASP, 4 runs (99 to 104 atoms): 401 to 632 s each on 16 vCPUs (AMD EPYC, Intel Xeon).", "r²SCAN optical spectrum in VASP, 4 runs (99 to 104 atoms): 1,191 to 1,740 s each on 16 vCPUs (AMD EPYC, Intel Xeon)."]}